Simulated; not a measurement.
{"formula": "MgIn2S4", "space_group": "Fd-3m", "property": "point defect", "of": {"defect": "S vacancy"}, "method": {"name": "DD-RSH-CAM supercell at one k-point, with the atoms held where r²SCAN left them after a search in PBEsol, and corrected for its size", "program": "VASP 6.6.1, with our DFT code for the band gap and the permittivities, and pydefect 0.10.1 for the correction", "known_error": "Seven anion vacancies' levels were 0.2 eV from measured ones on average."}, "notes": ["Charges from +2 to 0 were calculated, in a supercell of 56 atoms whose images lie 10.8 Å apart. There, at one mean-value k-point, away from Γ, VASP relaxed seven defect structures with PBEsol, and then, with r²SCAN, the best at each charge that the defect held. A relaxation stops, often at its first step in the second functional, once it is predicted to gain under 4 meV more in the first or 8 meV in the second, and that gain is counted. One that runs out of steps may have up to 50 meV left. The size correction (after Kumagai and Oba) uses a static permittivity of 11.4.", "VASP then ran DD-RSH-CAM on four of the defect's structures and on the perfect cell, with the atoms held. Those are the states that were stable in r²SCAN or might become so, and the hybrid hasn't tested any other charge. The valence-band top is the perfect cell's highest level, moved by r²SCAN's step from its k-point to the true top, and the gap of 3.3 eV is DD-RSH-CAM's by our DFT code. DD-RSH-CAM's share of exact exchange falls from 100% at short range to 18% at long range, which is the inverse of the crystal's electronic permittivity, and is half way between at 0.4 Å.", "Only the nearest neighbours are listed, so longer bonds may be left out.", "The remaining notes are on the crystal's structure and ground state.", "The gap in r²SCAN is typically 20 to 30% too narrow, by our tests."], "caution": "Some of these results are doubtful; see the notes after them.", "structure": {"origin_choice": 2, "cell": {"a": 10.8}, "sites": [["Mg", "8a", 0.125, 0.125, 0.125], ["In", "16d", 0.5, 0.5, 0.5], ["S", "32e", 0.257, 0.257, 0.257]], "relaxed_in": "r²SCAN", "starting_structure": "a calculated one from the Materials Project"}, "values": {"host_band_gap_eV": 3.33, "stable_charges": [2, 0], "further_charges_may_be_stable": true, "transition_levels": [{"charges": "+2/0", "above_valence_band_eV": 2.39, "below_conduction_band_eV": 0.94}]}, "ground_state": {"method": "r²SCAN", "program": "our DFT code", "energy_above_hull_meV_per_atom": 0, "magnetic_order": "none"}, "notes_on_the_results": {"notes": ["As the Fermi level rises through the gap, the defect's charge goes from +2 to 0. (+2/0) lies 2.39 eV above the valence-band top and 0.94 eV below the conduction-band bottom. It takes more than one electron at once (negative U), and there the charge +1 lies 0.33 eV higher. No negative state was found to be stable in the gap.", "Counting from the valence-band top, the study from r²SCAN's energies, in HSE06's gap of 2.7 eV, has (+2/0) at 1.97 eV. That puts (+2/0) 0.78 eV below HSE06's conduction-band bottom.", "At a charge of +2, one Mg atom nearby moves 1.5 Å away from the site, and then has 3 S at 2.44 Å. At a charge of 0, one In atom nearby moves 1.2 Å towards the site, and then has 4 S at 2.69 to 2.93 Å.", "No run was made at a negative charge, since the search stops where PBEsol shows no level of the defect's own for more electrons, so such a state isn't ruled out.", "The remaining notes are on the crystal's structure and ground state.", "Only estimates put some other structures of this formula higher, so one may still be lower. They rest partly on a stored DFT result in our DFT code's r²SCAN+rVV10, shifted by a fit to the scale of our DFT code's r²SCAN, and partly on a structure that a learned potential relaxed, and DFT didn't."]}, "run_times": {"this_property": ["Our DFT code, r²SCAN DFPT permittivity and Born charges with their ground state (14 atoms, 4×4×4 k-mesh, further k-points of its own for the field's response): 12 s on 16 vCPUs (AMD EPYC).", "Our DFT code, RPA@r²SCAN dielectric matrix at one q-point with its ground state (14 atoms, 1 k-point, 1,314 empty bands, 150 eV screening cutoff): 23 s on 16 vCPUs (Intel Xeon).", "Our DFT code, DD-RSH-CAM single point (14 atoms, 3×3×3 k-mesh): 14 s on 16 vCPUs (Intel Xeon 6975P-C).", "Our DFT code, DD-RSH-CAM's screened stand-in single point with band energies (14 atoms, 3×3×3 k-mesh, bands at 1 k-point): 25 s on 16 vCPUs (AMD EPYC).", "Our DFT code, r²SCAN single point (14 atoms, 3×3×3 k-mesh): 3 s on 4 vCPUs (Intel Xeon 6975P-C).", "Our DFT code, HSE06 single point with band energies (14 atoms, 3×3×3 k-mesh, bands at 1 k-point): 76 s on 16 vCPUs (AMD EPYC).", "Our DFT code, r²SCAN single point with band energies (14 atoms, 4×4×4 k-mesh, bands at 4 k-points): 6 s on 4 vCPUs (AMD EPYC).", "Our DFT code, r²SCAN DFPT Γ-point phonons, permittivity and Born charges with their ground state (14 atoms, 4×4×4 k-mesh, further k-points of its own for the field's response): 32 s on 16 vCPUs (AMD EPYC).", "pydefect, finite-size charge corrections, 12 runs: 2 to 4 s each on 4 vCPUs (AMD EPYC), summing to 31 s.", "Its runs, timed or not, include those on the perfect crystal, and the semilocal search for the defect's structures."]}}